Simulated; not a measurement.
{"formula": "YAg3P2S8", "space_group": "C2/c", "property": "phonon spectrum", "method": {"name": "harmonic phonons by finite displacements in r²SCAN", "program": "The DFT code for the forces and phonopy 4.13 for the interpolation, with our own scripts for the force constants and sums", "known_error": "In our tests of r²SCAN on insulators without moments, the highest optical frequency at Γ, without any longitudinal shift, was typically 1.3% from the measured one (91 crystals) and the entropy at 298 K 1.2% (62), with nine in ten within about 6 and 4%, but one soft polar mode was 30% too low."}, "notes": ["The force constants are from frozen waves at 6 distinct wavevectors, on a superlattice that is at least 18 Å across.", "The LO–TO splitting is from Born charges and ε∞ found by perturbation theory with r²SCAN.", "The optical frequencies at Γ are without the shift of the longitudinal modes.", "The sums over the modes are given whether or not the crystal survives to each temperature, and leave out anharmonicity and thermal expansion.", "An instability between the calculated wavevectors could be missed, as could a weak one to a uniform strain.", "The Debye temperature is that of a Debye spectrum with the same mean frequency, and can lie far from the usual one, which rests on the sound waves.", "The dispersion's lines are in the reciprocal axes of the conventional cell, and run from Γ up to the wave that doubles the primitive cell. A point with * is interpolated, which is least sure for the lowest branches, and can make a real mode imaginary. At ζ = 0 the longitudinal modes have their shift for that direction.", "Wavevectors q are in the reciprocal axes of the conventional cell.", "The remaining notes are on the crystal's structure and ground state.", "r²SCAN puts Cu's and Ag's filled d levels too high, so such a compound's gap is typically 0.6 to 1.1 eV too narrow, and can close."], "structure": {"cell": {"a": 17.012, "b": 9.281, "c": 9.454, "beta": 123.32}, "sites": [["Ag", "4e", 0, 0.0681, 0.25], ["Ag", "8f", 0.151, 0.1138, 0.7749], ["Y", "4e", 0, 0.4672, 0.25], ["P", "8f", 0.098, 0.2575, 0.0679], ["S", "8f", 0.0419, 0.3224, 0.5803], ["S", "8f", 0.1251, 0.0527, 0.0235], ["S", "8f", 0.1346, 0.2636, 0.3123], ["S", "8f", 0.1684, 0.4057, 0.0195]], "relaxed_in": "r²SCAN", "starting_structure": "a calculated one from the Materials Project"}, "values": {"has_imaginary_modes": false, "highest_frequency_cm-1": 586, "optical_frequencies_at_gamma_cm-1": [37, 41, 42, 43, 45, 49, 50, 60, 60, 62, 62, 67, 72, 72, 73, 76, 80, 84, 90, 100, 104, 104, 104, 106, 108, 115, 121, 122, 123, 133, 134, 141, 152, 154, 155, 156, 159, 170, 172, 183, 189, 193, 194, 198, 209, 215, 216, 218, 223, 257, 257, 260, 264, 264, 268, 272, 273, 273, 274, 274, 284, 304, 308, 309, 312, 409, 411, 411, 412, 522, 524, 524, 527, 535, 541, 543, 543, 568, 572, 574, 576], "highest_longitudinal_frequency_at_gamma_cm-1": 585, "frequencies_at_zone_boundary_cm-1": {"q = (1, 0, 0)": [18, 26, 37, 39, 41, 46, 48, 52, 53, 57, 61, 62, 62, 63, 64, 68, 74, 76, 80, 80, 87, 88, 95, 95, 100, 107, 110, 110, 114, 122, 124, 125, 127, 132, 143, 147, 150, 154, 161, 163, 179, 179, 180, 187, 192, 194, 199, 202, 213, 218, 220, 225, 255, 256, 257, 264, 267, 268, 270, 272, 274, 274, 276, 286, 304, 307, 312, 313, 409, 410, 412, 414, 521, 523, 524, 524, 538, 545, 545, 550, 567, 570, 577, 582], "q = (0, 0, 1/2)": [31, 31, 38, 38, 46, 46, 50, 50, 56, 56, 60, 60, 65, 65, 67, 67, 69, 69, 77, 77, 82, 82, 95, 95, 109, 109, 112, 112, 119, 119, 125, 125, 133, 133, 139, 139, 149, 149, 169, 169, 176, 176, 183, 183, 193, 193, 204, 204, 214, 214, 220, 220, 259, 259, 263, 263, 266, 266, 271, 271, 272, 272, 282, 282, 309, 309, 309, 309, 410, 410, 412, 412, 522, 522, 526, 526, 535, 535, 549, 549, 574, 574, 576, 576], "q = (1, 0, 1/2)": [33, 33, 38, 38, 42, 42, 49, 49, 53, 53, 60, 60, 61, 61, 69, 69, 74, 74, 75, 75, 78, 78, 99, 99, 108, 108, 114, 114, 120, 120, 123, 123, 137, 137, 141, 141, 156, 156, 158, 158, 178, 178, 184, 184, 193, 193, 204, 204, 213, 213, 219, 219, 260, 260, 261, 261, 268, 268, 270, 270, 274, 274, 281, 281, 307, 307, 311, 311, 410, 410, 412, 412, 523, 523, 528, 528, 538, 538, 545, 545, 571, 571, 583, 583], "q = (1/2, 1/2, 0)": [33, 34, 36, 38, 44, 44, 46, 49, 52, 55, 57, 60, 63, 66, 67, 71, 74, 76, 79, 81, 85, 87, 89, 91, 107, 108, 109, 115, 116, 119, 121, 132, 135, 137, 139, 143, 148, 154, 160, 160, 167, 180, 184, 192, 192, 199, 199, 201, 211, 214, 215, 226, 252, 260, 261, 263, 265, 270, 270, 272, 274, 275, 280, 283, 307, 308, 310, 315, 409, 411, 412, 413, 519, 522, 524, 528, 534, 539, 550, 557, 567, 569, 576, 585], "q = (1/2, 1/2, 1/2)": [33, 38, 38, 41, 41, 44, 44, 49, 50, 55, 55, 57, 62, 64, 67, 68, 71, 73, 76, 78, 80, 90, 95, 97, 103, 110, 114, 115, 122, 122, 124, 129, 131, 135, 142, 142, 151, 156, 157, 163, 170, 177, 181, 184, 191, 195, 200, 202, 217, 218, 221, 222, 254, 255, 261, 262, 266, 267, 271, 272, 275, 276, 279, 281, 308, 308, 310, 312, 410, 410, 412, 413, 520, 521, 529, 530, 532, 539, 544, 547, 573, 574, 578, 583]}, "dispersion_cm-1": {"(ζ, 0, 0)": {"ζ = 0": [0, 0, 0, 37, 41, 42, 43, 45, 49, 50, 60, 62, 62, 63, 67, 72, 72, 73, 76, 80, 84, 93, 101, 104, 104, 104, 106, 108, 115, 122, 122, 123, 133, 134, 142, 152, 155, 156, 158, 159, 170, 172, 183, 189, 193, 195, 198, 209, 215, 217, 218, 223, 257, 257, 260, 264, 264, 268, 272, 273, 273, 274, 275, 284, 304, 308, 312, 312, 409, 411, 412, 413, 522, 524, 524, 531, 535, 541, 543, 550, 571, 572, 574, 576], "ζ = 1/2*": [10, 18, 38, 38, 39, 43, 46, 48, 52, 53, 59, 62, 62, 64, 65, 68, 69, 76, 78, 78, 85, 92, 98, 99, 102, 106, 108, 112, 115, 119, 121, 126, 131, 132, 145, 148, 151, 154, 161, 163, 174, 174, 183, 187, 192, 196, 197, 206, 214, 217, 219, 224, 256, 256, 259, 264, 266, 267, 271, 272, 274, 274, 276, 285, 304, 308, 311, 313, 409, 411, 412, 413, 522, 523, 524, 526, 539, 541, 544, 550, 569, 571, 575, 580], "ζ = 1": [18, 26, 37, 39, 41, 46, 48, 52, 53, 57, 61, 62, 62, 63, 64, 68, 74, 76, 80, 80, 87, 88, 95, 95, 100, 107, 110, 110, 114, 122, 124, 125, 127, 132, 143, 147, 150, 154, 161, 163, 179, 179, 180, 187, 192, 194, 199, 202, 213, 218, 220, 225, 255, 256, 257, 264, 267, 268, 270, 272, 274, 274, 276, 286, 304, 307, 312, 313, 409, 410, 412, 414, 521, 523, 524, 524, 538, 545, 545, 550, 567, 570, 577, 582]}, "(0, ζ, 0)": {"ζ = 0": [0, 0, 0, 37, 41, 42, 44, 45, 49, 50, 60, 60, 62, 64, 67, 72, 72, 73, 77, 80, 85, 90, 101, 104, 104, 104, 108, 108, 115, 121, 122, 133, 133, 134, 141, 152, 154, 155, 156, 160, 172, 174, 183, 190, 193, 194, 198, 209, 215, 216, 218, 229, 257, 257, 260, 264, 265, 270, 272, 273, 273, 274, 274, 284, 304, 309, 312, 317, 409, 411, 411, 413, 522, 524, 525, 527, 535, 541, 543, 561, 568, 572, 576, 582], "ζ = 1/2*": [25, 33, 38, 40, 44, 46, 46, 51, 53, 55, 56, 60, 62, 66, 67, 70, 71, 77, 79, 82, 83, 86, 88, 95, 108, 108, 112, 112, 117, 120, 122, 130, 134, 137, 141, 142, 149, 154, 158, 160, 167, 180, 186, 190, 195, 196, 200, 202, 211, 214, 215, 226, 252, 260, 262, 262, 264, 269, 272, 272, 274, 275, 280, 283, 307, 309, 310, 315, 410, 410, 412, 413, 519, 521, 526, 527, 534, 539, 550, 557, 566, 570, 576, 586], "ζ = 1": [18, 26, 37, 39, 41, 46, 48, 52, 53, 57, 61, 62, 62, 63, 64, 68, 74, 76, 80, 80, 87, 88, 95, 95, 100, 107, 110, 110, 114, 122, 124, 125, 127, 132, 143, 147, 150, 154, 161, 163, 179, 179, 180, 187, 192, 194, 199, 202, 213, 218, 220, 225, 255, 256, 257, 264, 267, 268, 270, 272, 274, 274, 276, 286, 304, 307, 312, 313, 409, 410, 412, 414, 521, 523, 524, 524, 538, 545, 545, 550, 567, 570, 577, 582]}, "(0, 0, ζ)": {"ζ = 0": [0, 0, 0, 37, 41, 43, 43, 45, 50, 51, 60, 61, 62, 62, 67, 72, 72, 73, 76, 80, 84, 90, 101, 104, 104, 106, 106, 108, 115, 121, 122, 123, 133, 134, 144, 152, 155, 156, 159, 168, 170, 172, 184, 189, 193, 195, 198, 209, 215, 216, 218, 223, 257, 260, 261, 264, 264, 268, 272, 273, 273, 274, 278, 284, 304, 308, 310, 312, 409, 411, 412, 413, 522, 524, 524, 528, 535, 541, 543, 552, 572, 574, 575, 576], "ζ = 1/4*": [20, 20, 37, 37, 43, 43, 45, 49, 52, 53, 59, 61, 62, 63, 69, 70, 71, 74, 75, 76, 81, 85, 98, 99, 106, 106, 110, 111, 117, 119, 122, 125, 133, 134, 139, 147, 152, 153, 164, 170, 173, 174, 184, 185, 193, 194, 201, 207, 215, 217, 217, 222, 257, 260, 262, 264, 265, 267, 270, 271, 273, 274, 279, 283, 306, 308, 310, 311, 410, 411, 411, 413, 522, 523, 525, 527, 535, 538, 546, 551, 573, 574, 576, 576], "ζ = 1/2": [31, 31, 38, 38, 46, 46, 50, 50, 56, 56, 60, 60, 65, 65, 67, 67, 69, 69, 77, 77, 82, 82, 95, 95, 109, 109, 112, 112, 119, 119, 125, 125, 133, 133, 139, 139, 149, 149, 169, 169, 176, 176, 183, 183, 193, 193, 204, 204, 214, 214, 220, 220, 259, 259, 263, 263, 266, 266, 271, 271, 272, 272, 282, 282, 309, 309, 309, 309, 410, 410, 412, 412, 522, 522, 526, 526, 535, 535, 549, 549, 574, 574, 576, 576]}}, "density_of_states": {"bin_width_cm-1": 40, "percent_of_modes": [4, 19, 11, 11, 9, 7, 13, 6, 0, 0, 5, 0, 0, 9, 5]}, "mean_frequency_cm-1": 222, "mean_frequency_by_element_cm-1": {"Ag": 70, "Y": 136, "P": 403, "S": 244}, "debye_temperature_of_the_mean_frequency_K": 425, "widest_gap_cm-1": 105, "branch_groups": [{"branches": 52, "range_cm-1": [0, 229], "kinetic_energy_percent": {"S": 48, "Ag": 34, "Y": 11}}, {"branches": 12, "range_cm-1": [252, 286], "kinetic_energy_percent": {"S": 89}}, {"branches": 4, "range_cm-1": [304, 317], "kinetic_energy_percent": {"S": 90}}, {"branches": 4, "range_cm-1": [409, 414], "kinetic_energy_percent": {"S": 99}}, {"branches": 12, "range_cm-1": [519, 586], "kinetic_energy_percent": {"P": 61, "S": 38}}], "zero_point_energy_meV_per_atom": 41.2, "vibrational_free_energy_meV_per_atom": {"50 K": 40, "100 K": 36, "200 K": 16, "298 K": -13, "600 K": -142, "1000 K": -372}, "vibrational_entropy_J_per_K_mol_atoms": {"50 K": 5.1, "100 K": 12.5, "200 K": 24.1, "298 K": 32.4, "600 K": 48.7, "1000 K": 61.1}, "isochoric_heat_capacity_J_per_K_mol_atoms": {"50 K": 7.7, "100 K": 13.7, "200 K": 19.6, "298 K": 22.0, "600 K": 24.1, "1000 K": 24.6}, "isochoric_specific_heat_at_298_K_J_per_g_K": 0.421, "mean_on_site_force_constant_N_per_m": {"Ag": 41, "Y": 121, "P": 362, "S": 148}, "rms_displacement_along_one_axis_at_298_K_Å": {"Ag": 0.16, "Y": 0.114, "P": 0.11, "S": 0.128}, "rms_displacement_along_one_axis_at_0_K_Å": {"Ag": 0.053, "Y": 0.043, "P": 0.048, "S": 0.057}, "rms_displacement_by_axis_at_298_K_Å": {"Ag": {"a": 0.154, "b": 0.176, "c": 0.156}, "Y": {"a": 0.118, "b": 0.112, "c": 0.113}, "P": {"a": 0.111, "b": 0.109, "c": 0.107}, "S": {"a": 0.131, "b": 0.128, "c": 0.129}}}, "ground_state": {"method": "r²SCAN", "program": "dft", "energy_above_hull_meV_per_atom": 0, "magnetic_order": "none"}, "notes_on_the_results": {"notes": ["The zone's boundary is listed only where a wave doubles the cell. The softest mode there has 47% of its kinetic energy on Ag, 32% on S and 13% on Y, and moves the atoms mostly along b."]}, "run_times": {"this_property": ["r²SCAN single point, 193 runs: from 16 s (28 atoms, 48 k-points) to 2.4 min (56 atoms, 24 k-points) on 16 vCPUs (AMD EPYC), summing to 3.8 h.", "r²SCAN DFPT permittivity and Born charges with their ground state (28 atoms, 3×3×3 k-mesh, further k-points of its own for the field's response): 2.0 min on 16 vCPUs (AMD EPYC).", "phonopy, phonon spectrum and thermal properties from given force constants (28 atoms): 9 s on 4 vCPUs (AMD EPYC).", "phonopy, phonon density of states from given force constants (28 atoms): 4 s on 4 vCPUs (AMD EPYC).", "phonopy, phonon dispersion from given force constants (28 atoms): 2 s on 4 vCPUs (AMD EPYC).", "Together these used 61 vCPU-hours."]}}